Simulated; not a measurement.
{"formula": "MnCuAu2", "space_group": "Fm-3m", "property": "plasma frequency and Fermi velocity", "method": {"name": "r²SCAN", "program": "The DFT code and BoltzTraP2 26.3.1", "known_error": "In our tests on 28 metals, its plasma frequencies missed the measured ones by 13% in the median and were mostly too high, most of all in the magnets Fe and FeSn, at 1.7 and 2.6 times the measured."}, "notes": ["BoltzTraP2 interpolated the bands from 512 irreducible k-points. The sums over the Fermi surface are at 300 K, without spin–orbit coupling, averaged over magnetic domains. The plasma frequency is Drude's, unscreened. All electrons are taken to have one mean free path λ, which isn't calculated. Correlations that make electrons heavier are left out.", "These are the figures of the magnetic order that is given, and can change much with that order.", "The remaining notes are on the crystal's structure and ground state.", "r²SCAN can give a metal moments that are too large, or that the real one lacks, and can choose the wrong order."], "caution": "The crystal's structure or ground state is in some doubt; see the notes after the results.", "values": {"plasma_frequency_eV": 6.02, "rms_fermi_velocity_1e5_m_per_s": 8.58, "resistivity_times_mean_free_path_1e-16_ohm_m2": 12.0}, "structure": {"cell": {"a": 6.282}, "sites": [["Mn", "4a", 0, 0, 0], ["Cu", "4b", 0.5, 0.5, 0.5], ["Au", "8c", 0.25, 0.25, 0.25]], "relaxed_in": "r²SCAN", "starting_structure": "a calculated one from the Alexandria database"}, "ground_state": {"method": "r²SCAN", "program": "dft", "energy_above_hull_meV_per_atom": 36, "magnetic_order": "antiferromagnetic", "kind_of_order_is_decided_in_this_method": false}, "notes_on_the_results": {"notes": ["On their own k-mesh, these sums have 0.29 states per eV and atom at the Fermi level.", "The remaining notes are on the crystal's structure and ground state.", "The magnetic order is undecided, since the lowest states are too close to rank with confidence.", "A non-collinear magnetic order, of which none was calculated, is likely to be lower."]}, "run_times": {"this_property": ["r²SCAN single point with band energies, 5 runs (8 atoms, 1,728 k-points, spin-polarised): from 11 s (bands at 88 k-points) to 60 s (bands at 320 k-points) on 16 vCPUs, summing to 2.9 min.", "BoltzTraP2, band interpolation and Boltzmann transport, 3 runs (8 atoms, 8 bands): from 19 s (512 irreducible k-points) to 21 s (88 irreducible k-points) on 4 vCPUs (Intel Xeon), summing to 60 s.", "Together these used 50 vCPU-minutes."]}}